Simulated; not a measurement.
{"formula": "CoSeO3·H2O", "space_group": "P2_1/c", "property": "Bader charges", "method": {"name": "r²SCAN+U+rVV10 (U = 2.3 eV on Co), with Bader's analysis of the density", "program": "our DFT code", "known_error": "In our tests on over 100 crystals, our DFT code's and VASP's mean charges of an element differed by 0.01 e in the median, and by about 0.3 e at most, in perchlorates, where our DFT code's match a calculation with all the electrons."}, "notes": ["Sites are numbered by element in the order of the structure's list, and are given only where an element's atoms differ by 0.05 e or more.", "A Bader charge is not an oxidation state: in a salt it's usually smaller, and in an alloy it also counts how the atoms share the space.", "Our own script averages the atoms' charges, and gives any maximum of the density on a bond between two like atoms of a non-metal or metalloid to those atoms.", "The remaining notes are on the crystal's structure and ground state.", "In our tests on oxides, the gap in r²SCAN with a U missed measured ones by 0.5 eV on average, and was about as often too wide as too narrow.", "r²SCAN+U+rVV10 can choose the wrong magnetic order, or give one to a crystal that really has none."], "values": {"mean_charges_e": {"Co": 1.46, "H": 0.63, "Se": 2.04, "O": -1.19}, "charges_of_unlike_sites_e": {"O1": -1.18, "O2": -1.24, "O3": -1.16, "O4": -1.18}, "mean_basin_volumes_Å3": {"Co": 9.3, "H": 1.7, "Se": 15.8, "O": 14.2}}, "structure": {"cell": {"a": 5.657, "b": 4.761, "c": 13.16, "beta": 103.16}, "sites": [["Co", "4e", 0.2383, 0.1829, 0.2315], ["H", "4e", 0.0255, 0.7093, 0.612], ["H", "4e", 0.3015, 0.7348, 0.1279], ["Se", "4e", 0.3317, 0.7316, 0.9016], ["O", "4e", 0.0676, 0.5859, 0.827], ["O", "4e", 0.1789, 0.6163, 0.6118], ["O", "4e", 0.309, 0.0708, 0.8696], ["O", "4e", 0.4836, 0.0865, 0.6747]], "relaxed_in": "r²SCAN+U+rVV10 (U = 2.3 eV on Co)", "starting_structure": "a calculated one from the Materials Project"}, "ground_state": {"method": "r²SCAN+U+rVV10", "program": "our DFT code", "energy_above_hull_meV_per_atom": 8, "magnetic_order": "antiferromagnetic"}, "run_times": {"this_property": ["Our DFT code, r²SCAN+U+rVV10 single point with Bader charges (32 atoms, 120 k-points, spin-polarised): 2.2 min on 16 vCPUs (AMD EPYC)."]}}